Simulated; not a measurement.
{"formula": "LuNi2Si2", "space_group": "I4/mmm", "property": "surface energy and work function", "of": {"face": "(1 0 1)", "terminations": ["Ni, with Si at 0.45 Å beneath it as cut", "Lu, with Ni at 0.90 Å beneath it as cut"]}, "method": {"name": "r²SCAN on a slab", "program": "dft", "known_error": "In our r²SCAN tests, work functions were 0.2 eV too low on average and up to 0.7 (37 faces of 16 crystals), and five elements' mean surface energies within 21% of measurement; compounds' are untested."}, "notes": ["The slab has no spin, so any moment that Ni would take up at the face is left out.", "The surface stress is rough: in our test on one face of a metal, it went from 0.8 to 1.9 N/m with the mesh and the thickness.", "The cut breaks 20.2 Lu–Ni (3.06 Å), 20.2 Lu–Si (2.99 Å), 10.1 Ni–Ni (2.75 Å) and 10.1 Ni–Si (2.27 Å) bonds per nm², for the two new faces together.", "The slab's two sides differ, so its energy and stress are their means, and any pair of numbers is in the order of the terminations.", "The slab is bare and stoichiometric. A learned potential (PET-OMat) chose its cut and starting positions, from which r²SCAN relaxed it, with its middle held. A reconstruction may have been missed, and no other thickness was tried."], "structure": {"cell": {"a": 3.884, "c": 9.451}, "sites": [["Lu", "2a", 0, 0, 0], ["Ni", "4d", 0, 0.5, 0.25], ["Si", "4e", 0, 0, 0.3747]], "relaxed_in": "r²SCAN", "starting_structure": "a calculated one from the Materials Project", "slab": {"atoms": 20, "thickness_A": 14.4, "surface_cell": {"a": 3.88, "b": 5.47, "gamma": 110.8}}}, "values": {"mean_surface_energy_J_per_m2": 2.05, "work_function_eV": [4.92, 2.73], "mean_tensile_surface_stress_averaged_over_directions_N_per_m": 0.6, "outer_atoms_move_out_from_slab_middle_A": [{"Ni": -0.3}, {"Lu": -0.26}]}, "ground_state": {"method": "r²SCAN", "program": "dft", "energy_above_hull_meV_per_atom": 0, "magnetic_order": "none"}, "notes_on_the_results": {"notes": ["Another cut of this face gives 2.01 J/m²."]}, "run_times": {"this_property": ["The learned potential PET-OMat, first guess at the structure, which DFT may not use (5 atoms): 10 s on 4 vCPUs (AMD EPYC).", "The learned potential PET-OMat, screening and relaxations of candidate slabs, 3 runs (at most 112 atoms): from 34 s (1 face) to 2.8 min (13 faces) on 16 vCPUs (AMD EPYC), summing to 4.0 min.", "r²SCAN relaxation in a fixed cell, 5 runs (cell with vacuum): from 16 s (15 atoms, 100 k-points, 4 steps) to 69 s (40 atoms, 40 k-points, 5 steps) on 16 vCPUs, summing to 3.6 min.", "r²SCAN single point, 6 runs: from 20 s (10 atoms, 1,372 k-points) to 82 s (40 atoms, 84 k-points, cell with vacuum) on 16 vCPUs (AMD EPYC), summing to 4.8 min.", "r²SCAN single point, 4 runs: from 13 s (5 atoms, 14×14×14 k-mesh) to 77 s (15 atoms, 196 k-points, cell with vacuum) on 4 vCPUs (AMD EPYC), summing to 3.4 min.", "Together these used 3.6 vCPU-hours.", "These runs were for 5 cuts of its faces together."]}}